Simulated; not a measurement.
{"formula": "Sr5CaAg2", "space_group": "Immm", "property": "optical response and colour of a metal", "method": {"name": "r²SCAN", "program": "dft", "known_error": "In our tests on 21 metals, its reflectance near 633 nm missed the measured one by 4 percentage points in the median, but by 19 to 28 in copper, TiN and AuAl₂, and in an earlier test by 38 in VN."}, "notes": ["The spectrum is that of independent particles, without local fields or spin–orbit coupling. The free electrons' damping isn't calculated, but taken as 0.1 eV. The transitions between bands are smeared by 0.1 eV, and their lifetimes, which would smooth peaks and dips, are left out.", "A reflectance is a flat surface's at normal incidence, and the colour is that of its mirror reflection in daylight. They and ε are means over polarisations. The film is free-standing and has that mean ε, and the sunlight is AM1.5G. The sphere is far smaller than the wavelength, and a value for a range is a mean over photon energy.", "r²SCAN puts the filled d bands of Ag too high, so any transitions from them begin too low, in a true metal by some tenths of an eV.", "The lowest plasmon is taken as the first energy at which ε₁ rises through zero with an ε₂ under 2, or under 5 if that zero is sharp. The strongest peak of energy loss can lie far higher."], "values": {"unscreened_plasma_energy_of_free_electrons_eV": 2.77, "least_unscreened_plasma_energy_over_polarisations_eV": 2.59, "polarisation_of_plasmon_and_onset": "along b", "lowest_plasmon_eV": 4.66, "interband_onset_eV": null, "width_of_clear_window_above_plasmon_eV": 0.0, "reflectance_percent": {"450 nm": 61, "550 nm": 65, "633 nm": 67, "650 nm": 68}, "permittivity_at_633_nm": {"ε1": -7.3, "ε2": 6.0}, "interband_ε2": {"0.5 eV": 64, "0.75 eV": 44, "1 eV": 28, "1.25 eV": 17, "1.5 eV": 10, "2 eV": 5.8, "3 eV": 2.2, "5 eV": 1.6}, "plasmonic_quality_−ε1/ε2_at_633_nm": 1.2, "colour_CIELAB": {"L*": 84, "a*": 0, "b*": 4, "C*": 4}, "sunlight_absorbed_by_an_opaque_piece_percent": 31, "daylight_through_a_10_nm_film_percent": 56, "width_of_hyperbolic_range_eV": 0.0, "absorption_of_a_small_sphere_in_water_um2_per_um3": {"400 to 700 nm": 67, "700 to 1350 nm": 6.6}, "mean_interband_ε2_from_800_to_2500_nm": 30}, "structure": {"cell": {"a": 4.596, "b": 8.48, "c": 17.752}, "sites": [["Sr", "2a", 0, 0, 0], ["Sr", "8l", 0, 0.2431, 0.3441], ["Ca", "2d", 0.5, 0, 0.5], ["Ag", "4i", 0, 0, 0.1932]], "relaxed_in": "r²SCAN", "starting_structure": "a calculated one from the Alexandria database"}, "ground_state": {"method": "r²SCAN", "program": "dft", "energy_above_hull_meV_per_atom": 60, "magnetic_order": "none"}, "notes_on_the_results": {"notes": ["The free electrons' plasma energy is 2.77 eV (2.8 along a, 2.9 along b and 2.6 along c). The plasmon is given for light polarised along b, where the crystal conducts best. With the transitions between bands, the lowest plasmon lies at 4.66 eV, where that polarisation's ε₁ rises through zero and ε₂, with the free electrons' part, is 1.1. By axis, the lowest plasmons are: 4.57 eV along a, 4.66 eV along b and 3.81 eV along c.", "Up to 8 eV, the mean ε₂ of the transitions between bands has a local peak of 2.4 at 5.9 eV. For light polarised along b, the ε₂ of the transitions between bands is already over 1 at 0.3 eV, the lowest energy that is looked at, so no onset is given. It is over 1 at the plasmon, so no clear window, in which it would stay under 1, opens there.", "At 633 nm, depending on the polarisation, it reflects 69% along a, 68% along b and 65% along c, a contrast of 4 points.", "Between 0.5 and 5 eV, a small sphere of it in water absorbs with its most prominent peak at 2.94 eV, where its cross-section for each volume is 120 μm² per μm³ and ε is −2.8 + 2.1i for the polarisation that absorbs most. The sphere's plasmon needs ε₁ near −3.5 and a small ε₂.", "From 7.31 eV to 7.56 eV, ε₁ is negative for one polarisation and positive for another, and that is the widest of several such stretches. But to count as hyperbolic it has to be larger in size than ε₂ in both, and no such range is 0.05 eV wide. Within that stretch it comes nearest at 7.46 eV, where ε is 0.10 + 0.97i along a, −0.12 + 1.1i along b and −0.05 + 1.1i along c."]}, "run_times": {"this_property": ["r²SCAN single point with independent-particle optics (8 atoms, 200 k-points, 100-point k-mesh for the optics, 171 bands, k·p interpolation between the k-points): 1.7 min on 4 vCPUs (AMD EPYC)."]}}